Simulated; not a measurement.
{"formula": "YCuOS", "space_group": "P4/nmm", "property": "elastic stiffness", "method": {"name": "r²SCAN, from the stresses under strains of about 1% with the atoms relaxed, at 0 K", "program": "dft", "known_error": "In our tests of r²SCAN on semiconductors and insulators without moments, the bulk modulus was typically 6% from the measured one (167 crystals), and the shear modulus 4%, mostly too high (57)."}, "notes": ["The constants are the independent ones, in Voigt's notation, with x along a and y in the plane of a and b.", "The first three moduli are a polycrystal's, as Hill's means of Reuss's and Voigt's bounds, and they give the sound speeds and the Debye temperature. The hydrostatic bulk modulus is a single crystal's, in the limit of zero pressure. The minimum conductivity is Cahill's estimate of what vibrations alone would carry in the same solid fully disordered, at high temperature, and isn't the crystal's.", "An elastically stable crystal can still have unstable vibrations.", "The remaining notes are on the crystal's structure and ground state.", "r²SCAN puts Cu's and Ag's filled d levels too high, so such a compound's gap is typically 0.6 to 1.1 eV too narrow, and can close."], "structure": {"origin_choice": 2, "cell": {"a": 3.809, "c": 8.348}, "sites": [["Y", "2c", 0.25, 0.25, 0.3636], ["Cu", "2a", 0.75, 0.25, 0], ["O", "2b", 0.75, 0.25, 0.5], ["S", "2c", 0.25, 0.25, 0.8262]], "relaxed_in": "r²SCAN", "starting_structure": "a calculated one from the Open Quantum Materials Database"}, "values": {"bulk_modulus_GPa": 99.5, "shear_modulus_GPa": 42.6, "young_modulus_GPa": 112, "poisson_ratio": 0.31, "elastically_stable": true, "elastic_constants_GPa": {"C11": 208, "C12": 55.3, "C13": 63.9, "C33": 130, "C44": 27.8, "C66": 52.7}, "density_g_per_cm3": 5.5, "hydrostatic_bulk_modulus_GPa": 97.5, "bulk_modulus_bounds_GPa": [97.5, 102], "shear_modulus_bounds_GPa": [39.3, 46.0], "universal_anisotropy_index": 0.89, "bulk_over_shear_modulus": 2.34, "young_moduli_along_x_y_z_GPa": [174, 174, 99.5], "linear_compressibilities_along_x_y_z_per_TPa": [2.54, 2.54, 5.18], "longitudinal_sound_speed_km_per_s": 5.33, "transverse_sound_speed_km_per_s": 2.78, "mean_sound_speed_km_per_s": 3.11, "debye_temperature_K": 375, "minimum_lattice_thermal_conductivity_W_per_m_K": 0.99}, "ground_state": {"method": "r²SCAN", "program": "dft", "energy_above_hull_meV_per_atom": 36, "magnetic_order": "none"}, "run_times": {"this_property": ["r²SCAN relaxation in a fixed cell for the elastic constants, 5 runs (8 atoms, 144 k-points): from 12 s (2 steps) to 41 s (4 steps) on 4 vCPUs (AMD EPYC), summing to 2.2 min."]}}